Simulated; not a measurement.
{"formula": "K4InCl5", "space_group": "C2/m", "property": "band gap", "method": {"name": "HSE06, without phonons or spin–orbit coupling, but for the values that name the coupling", "program": "dft"}, "notes": ["HSE06's band edges were sought on its k-mesh, at points where the ground state's bands lie at or near their edges, and where its own levels pointed to a narrower gap. So a place that symmetry doesn't fix is usually taken from those bands, and is only rough.", "Coordinates of k are in the reciprocal axes of the conventional cell."], "values": {"band_gap_eV": 4.47, "gap_type": "indirect", "valence_top_at": "near k = (0.02, 0.33, 0.48)", "conduction_bottom_at": "zone-boundary point k = (1, 0, −0.5)", "least_direct_gap_eV": 4.54, "least_direct_gap_at": "zone-boundary point k = (0.5, 0.5, −0.5)", "band_gap_with_spin_orbit_eV": 4.44}, "structure": {"cell": {"a": 14.71, "b": 4.41, "c": 10.861, "beta": 119.71}, "sites": [["K", "4i", 0.2025, 0, 0.7984], ["K", "4i", 0.4024, 0, 0.6025], ["In", "2a", 0, 0, 0], ["Cl", "2c", 0, 0, 0.5], ["Cl", "4i", 0.2013, 0, 0.3047], ["Cl", "4i", 0.396, 0, 0.1024]], "relaxed_in": "r²SCAN+rVV10", "starting_structure": "a calculated one from the Alexandria database"}, "ground_state": {"method": "r²SCAN+rVV10", "program": "dft", "energy_above_hull_meV_per_atom": 33, "band_gap_eV": 3.89, "magnetic_order": "none"}, "notes_on_the_results": {"notes": ["The gap with spin–orbit coupling is HSE06's, less the 0.03 eV that the coupling takes from the gap in r²SCAN on this structure."], "on_the_method": {"known_error": "In our tests on ten ionic halides to which it gave 4 to 6 eV, HSE06 was 1.1 to 2.6 eV narrower than the measured band gap."}}, "run_times": {"this_property": ["HSE06 single point with band energies (10 atoms, 24 k-points, bands at 5 k-points): 15 s on 16 vCPUs (Intel Xeon).", "r²SCAN single point, 2 runs (10 atoms): 6 s (30 k-points) and 21 s (144 k-points) on 4 vCPUs.", "r²SCAN single point with band energies (10 atoms, 30 k-points, bands at 87 k-points): 10 s on 16 vCPUs (AMD EPYC).", "r²SCAN single point with band energies, 2 runs (10 atoms, 30 k-points): 16 s (bands at 54 k-points) and 18 s (bands at 26 k-points) on 4 vCPUs (Intel Xeon).", "r²SCAN+SOC single point with band energies (10 atoms, 30 k-points, with a search for the band edges over many further k-points): 13 s on 16 vCPUs (Intel Xeon).", "Together these used 14 vCPU-minutes.", "Of these, the runs added for a study of the band edges with spin–orbit coupling (methods run: r²SCAN, r²SCAN+SOC) used 10 vCPU-minutes.", "A calculation may also rest on runs that weren't added for it."]}}